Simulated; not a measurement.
{"formula": "NdBi2O4I", "space_group": "P4/mmm", "property": "point defect", "of": {"defect": "Bi on Nd's site"}, "method": {"name": "r²SCAN supercell at one k-point, searched from several starting structures in PBEsol, corrected for its size, and set against HSE06's band edges", "program": "VASP 6.6.1, with our DFT code for the band edges and the permittivity, and pydefect 0.10.1 for the correction"}, "notes": ["Charges from +2 to 0 were calculated, in a supercell of 64 atoms whose images lie 11.3 Å apart. There, at one mean-value k-point, away from Γ, VASP relaxed nine defect structures with PBEsol, and then, with r²SCAN, the best at each charge that the defect held. A relaxation stops, often at its first step in the second functional, once it is predicted to gain under 4 meV more in the first or 8 meV in the second, and that gain is counted. One that runs out of steps may have up to 50 meV left. The size correction (after Kumagai and Oba) uses a static permittivity of 17 to 37 by axis.", "The competing phases have Nd only as trivalent, so a real phase with another valence could raise the defect's least cost.", "The remaining notes are on the crystal's structure and ground state.", "Nd is calculated as trivalent, with its 4f electrons held in the core, so their moment and levels are left out. Its PAW file is pslibrary's, regenerated with an added f projector that was set by agreement with VASP.", "The gap in r²SCAN is typically 20 to 30% too narrow, by our tests.", "With spin–orbit coupling a gap in r²SCAN is usually too narrow, so it needn't be nearer the real one than the gap without.", "The ground state's values with spin–orbit coupling are our DFT code's without it, plus the changes that VASP finds in r²SCAN, since our DFT code can't add it with our PAW files that hold 4f electrons in the core."], "caution": "Some of these results are doubtful; see the notes after them.", "structure": {"cell": {"a": 3.978, "c": 9.744}, "sites": [["Nd", "1a", 0, 0, 0], ["Bi", "2h", 0.5, 0.5, 0.2587], ["O", "4i", 0, 0.5, 0.1499], ["I", "1b", 0, 0, 0.5]], "relaxed_in": "r²SCAN", "starting_structure": "a measured one from the Crystallography Open Database"}, "values": {"host_band_gap_eV": 2.04, "stable_charges": [2, 1, 0], "further_charges_may_be_stable": true, "transition_levels": [{"charges": "+2/+1", "above_valence_band_eV": 0.22, "below_conduction_band_eV": 1.82}, {"charges": "+1/0", "above_valence_band_eV": 0.24, "below_conduction_band_eV": 1.8}], "formation_energy_with_fermi_level_at_valence_band_top_eV": {"+2": -0.35, "+1": -0.13, "0": 0.11}, "formation_energy_with_fermi_level_in_mid_gap_eV": 0.11, "growth_for_these_energies": {"favours_the_defect": "most", "chemical_potentials_from_elements_at_0_K_eV": {"Bi": 0.0, "Nd": -6.37}, "in_equilibrium_with": ["solid Bi₃O₄I (structure by analogy)"]}, "opposite_growth": {"chemical_potentials_from_elements_at_0_K_eV": {"Bi": -0.16, "Nd": -5.51}, "in_equilibrium_with": ["solid Nd₃O₄I (structure by analogy)"], "adds_to_formation_energy_eV": 1.02}, "unpaired_electrons_outside_4f_shells": {"+2": 0, "+1": 1, "0": 0}, "capture_of_a_carrier": {"charge_before": 1, "captures": "electron", "zero_phonon_line_eV": 1.8, "relaxation_energy_eV": 0.59, "mean_phonon_energy_meV": 61, "huang_rhys_factor": 9.7, "classical_barrier_to_nonradiative_capture_eV": 0.62, "emission_peak_if_radiative_eV": 1.21, "emission_width_at_300_K_eV": 0.49}}, "ground_state": {"method": "r²SCAN", "program": "our DFT code", "energy_above_hull_meV_per_atom": 0, "magnetic_order_without_4f_moments": "none"}, "notes_on_the_results": {"notes": ["Aligned by the mean electrostatic potential, HSE06's valence-band top lies 0.35 eV below r²SCAN's, and its conduction-band bottom 0.09 eV above r²SCAN's, whose gap is 1.60 eV with the supercell's settings. These values leave out spin–orbit coupling, which narrows the ground state's gap by 0.34 eV. The 4f electrons of Nd are held in the core, so any band edge, level or trapping that they would bring is left out. Unless it is said below, a deep level stays put while those edges move, so its depth changes by that edge's shift.", "At a charge of +2, it has 8 O at 2.32 Å, where Nd had 8 O at 2.47 Å. At a charge of +1, with one unpaired electron, it has 8 O at 2.38 to 2.41 Å, where Nd had 8 O at 2.47 Å. At a charge of 0, it has 8 O at 2.48 Å, where Nd had 8 O at 2.47 Å.", "At a charge of +1 the defect can capture an electron from the conduction-band bottom, which frees 1.80 eV. The atoms then move, by 1.3 amu^½ Å in mass-weighted distance, and give 0.59 eV to phonons, so the emission peaks at 1.21 eV. Of that relaxation, 0.24 eV is the correction for the cell's size, mostly for the ions' polarisation beyond it. The motion and its forces are only those within the cell. By the forces that set off that motion, the phonons' mean energy is 61 meV, and so the Huang–Rhys factor is 9.7. That makes the band 0.45 eV wide at half its height in the cold, and 0.49 eV at 300 K. The two states' parabolas cross 0.62 eV up, which is the classical barrier to capture without light. Any error in HSE06's gap passes into these energies. Stiff modes rule the phonons' mean energy, so the Huang–Rhys factor is a lower bound. In our tests in GaN, this method's emission peaks were 0.15 to 0.9 eV too low.", "No run was made at a negative charge, since the search stops where PBEsol shows no level of the defect's own for more electrons, so such a state isn't ruled out. That near the valence-band top, and at so high a charge, (+2/+1) may not lie in the gap at all, given the error of the correction for the cell's size.", "I₂ and O₂ are taken as no richer than at 1000 K and 1 bar, and all else is at 0 K. With the Fermi level less than 0.18 eV above the valence-band top its energy is below zero, so it would form until it had pushed the Fermi level back.", "The level (+2/+1) lies inside r²SCAN's own valence band, and would leave the gap if it moved with that edge to HSE06's. The level (+1/0) lies inside r²SCAN's own valence band, and would leave the gap if it moved with that edge to HSE06's. The charge +1 is stable by only 0.01 eV, which is within this method's error, so it may not be stable at all. Only the nearest neighbours are listed, so longer bonds may be left out.", "The remaining notes are on the crystal's structure and ground state.", "The ground state's band edges weren't searched for again with spin–orbit coupling, so its gap with that may be too wide."], "on_the_method": {"known_error": "This sort of defect wasn't checked systematically, but donors' levels deeper than 0.1 eV were 0.4 eV from measured ones on average, and anion vacancies' 0.6 eV; formation energies were 0.5 eV off for Schottky and Frenkel pairs, nearly all in halides, and a like calculation of neutral oxygen vacancies was 0.8 eV off."}}, "run_times": {"this_property": ["Our DFT code, r²SCAN single point, 2 runs (8 atoms): 6 s (64 k-points) and 10 s (256 k-points) on 4 vCPUs (Intel Xeon).", "Our DFT code, HSE06 single point with band energies (8 atoms, 64 k-points, bands at 1 k-point): 30 s on 16 vCPUs (Intel Xeon).", "Our DFT code, r²SCAN single point with band energies (8 atoms, 150 k-points, bands at 4 k-points): 7 s on 4 vCPUs (Intel Xeon).", "Our DFT code, r²SCAN DFPT Γ-point phonons, permittivity and Born charges with their ground state (8 atoms, 100 k-points, 400-point k-mesh for the field's response in a reduced basis, 864-point k-mesh for the sum of the electric susceptibility): 2.0 min on 16 vCPUs (AMD EPYC).", "pydefect, finite-size charge corrections, 8 runs: 2 to 3 s each on 4 vCPUs (AMD EPYC), summing to 22 s.", "Its runs, timed or not, include those on the perfect crystal, and any on an element, but not those behind its hull of competing phases."]}}